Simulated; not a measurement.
{"formula": "C4H12O6P2", "space_group": "P-1", "property": "effective masses", "method": {"name": "r²SCAN+rVV10 without spin–orbit coupling or phonons, as the bare bands' conductivity masses, averaged over each edge's carriers at 300 K", "program": "The DFT code and BoltzTraP2 26.3.1"}, "notes": ["A carrier's mass is the harmonic mean over directions.", "The distance to the next band is the least at one k-point, among the states within 0.1 eV of the edge.", "Coordinates of k are in the reciprocal axes of the conventional cell.", "The remaining notes are on the crystal's structure and ground state.", "In a crystal of molecules, the gap in r²SCAN+rVV10 was typically 35 to 45% narrower than by G₀W₀ in our tests."], "caution": "Some of these results are doubtful; see the notes after them.", "structure": {"cell": {"a": 5.787, "b": 8.994, "c": 9.278, "alpha": 62.4, "beta": 87.35, "gamma": 88.7}, "sites": [["C", "2i", 0.0788, 0.0252, 0.0485], ["C", "2i", 0.212, 0.1853, 0.9371], ["C", "2i", 0.3866, 0.5362, 0.515], ["C", "2i", 0.4293, 0.6944, 0.5316], ["H", "2i", 0.0356, 0.3653, 0.1807], ["H", "2i", 0.0247, 0.9566, 0.8592], ["H", "2i", 0.1017, 0.0933, 0.5526], ["H", "2i", 0.0941, 0.2896, 0.8711], ["H", "2i", 0.2003, 0.9234, 0.1136], ["H", "2i", 0.2723, 0.565, 0.4146], ["H", "2i", 0.2983, 0.4421, 0.6252], ["H", "2i", 0.3182, 0.1652, 0.847], ["H", "2i", 0.3669, 0.5285, 0.0941], ["H", "2i", 0.3889, 0.9112, 0.7476], ["H", "2i", 0.436, 0.3267, 0.3819], ["H", "2i", 0.4879, 0.798, 0.4154], ["P", "2i", 0.1837, 0.7686, 0.6003], ["P", "2i", 0.4034, 0.2531, 0.04], ["O", "2i", 0.0159, 0.2034, 0.517], ["O", "2i", 0.1176, 0.6201, 0.7713], ["O", "2i", 0.2353, 0.9275, 0.611], ["O", "2i", 0.2899, 0.3503, 0.1204], ["O", "2i", 0.4041, 0.6399, 0.0886], ["O", "2i", 0.5138, 0.0856, 0.1656]], "relaxed_in": "r²SCAN+rVV10", "starting_structure": "a measured one from the Crystallography Open Database"}, "values": {"electron_mass_mₑ": 1.1, "electron_masses_by_direction_mₑ": {"at 31° from [1−11]": 0.83, "at 21° from the normal to the ab plane": 0.86, "at 14° from [110]": 2.2}, "electron_density_of_states_mass_mₑ": 1.2, "effective_density_of_conduction_states_at_300_K_per_cm3": 3.2e+19, "conduction_bottom_at": "Γ", "distance_to_the_next_conduction_band_eV": 0.89, "hole_mass_mₑ": 3.3, "hole_masses_by_direction_mₑ": {"at 20° from [1−1−1]": 1.9, "at 25° from [110]": 3.2, "at 6° from [01−1]": 14}, "hole_density_of_states_mass_mₑ": 3.1, "effective_density_of_valence_states_at_300_K_per_cm3": 1.4e+20, "valence_top_at": "zone-boundary point k = (0, 0.5, 0.5)", "distance_to_the_next_valence_band_eV": 0.08}, "ground_state": {"method": "r²SCAN+rVV10", "program": "dft", "energy_above_hull_meV_per_atom": 18, "magnetic_order": "none"}, "notes_on_the_results": {"notes": ["The remaining notes are on the crystal's structure and ground state.", "Its volume ends 6% smaller than in the measured structure from which it began. The calculation leaves out thermal and zero-point expansion."], "on_the_method": {"known_error": "We have no test on crystals of molecules or on bands as narrow as its holes', whose masses depend strongly on the functional, and whose real carriers often hop as small polarons."}}, "run_times": {"this_property": ["r²SCAN+rVV10 single point with band energies, 5 runs (48 atoms, 36 k-points): from 19 s (bands at 71 k-points) to 32 s (bands at 320 k-points) on 16 vCPUs (AMD EPYC), summing to 2.2 min.", "BoltzTraP2, band interpolation and Boltzmann transport (48 atoms, 8 bands, 581 irreducible k-points): 8 s on 4 vCPUs (Intel Xeon).", "Together these used 35 vCPU-minutes."]}}